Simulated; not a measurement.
{"formula": "Ca3AlSb3", "space_group": "Cmce", "property": "spin–orbit splittings at the band edges", "method": {"name": "r²SCAN with spin–orbit coupling", "program": "dft", "known_error": "In our tests on 11 semiconductors with no atom heavier than tellurium, r²SCAN's split-off energies were typically 5% under the measured ones (in Carrier and Wei, arXiv:cond-mat/0403409), while its gaps are usually too narrow, and its spin splittings have had only one test against measurement (Sakano et al., arXiv:1205.3005)."}, "notes": ["The bands, and so the gap, were made self-consistent with spin–orbit coupling, with no atom moved.", "The crystal has an inversion, which with time reversal keeps every level twofold, so no band's spins are split.", "The remaining notes are on the crystal's structure and ground state.", "Without spin–orbit coupling, a narrow gap in r²SCAN+rVV10 of a compound of Sb, Te, Hg or Tl can be too wide as well as too narrow.", "With spin–orbit coupling a gap in r²SCAN+rVV10 is usually too narrow, so it needn't be nearer the real one than the gap without."], "caution": "The crystal's structure or ground state is in some doubt; see the notes after the results.", "structure": {"cell": {"a": 19.659, "b": 6.63, "c": 12.959}, "sites": [["Ca", "8f", 0, 0.1926, 0.1452], ["Ca", "16g", 0.1772, 0.2002, 0.8707], ["Al", "8d", 0.413, 0, 0], ["Sb", "8f", 0, 0.2222, 0.3875], ["Sb", "16g", 0.162, 0.2225, 0.6253]], "relaxed_in": "r²SCAN+rVV10", "starting_structure": "a calculated one from the Alexandria database"}, "values": {"r²SCAN_gap_without_the_coupling_eV": 0.73, "r²SCAN_gap_with_the_coupling_eV": 0.54, "valence_top_at": "Γ", "conduction_bottom_at": "Γ", "valence_spin_splitting_meV": 0, "valence_spin_splitting_coefficient_α_eV_Å": 0, "conduction_spin_splitting_meV": 0, "conduction_spin_splitting_coefficient_α_eV_Å": 0}, "measured": ["Measured on Ca3AlSb3 (Pnma): band gap 0.65 eV."], "ground_state": {"method": "r²SCAN+rVV10", "program": "dft", "energy_above_hull_meV_per_atom": 26, "magnetic_order": "none"}, "notes_on_the_results": {"notes": ["Without the coupling, the valence edge at Γ has three levels within 31 meV. With it, the second pair of levels there lies 11 meV lower than the first, and the third 542 meV lower. The closest fit to one threefold level has a split-off energy of 535 meV. That doesn't count as a value, since without the coupling another level lies 482 meV lower, and the coupling here may be strong enough to mingle the two.", "Without the coupling, the conduction edge isn't a threefold level that lies clear of the other bands, so it gets no split-off energy.", "The remaining notes are on the crystal's structure and ground state.", "The crystal lies 26 meV per atom above another structure of this formula, one from the Materials Project in space group Pnma.", "The ground state's band edges weren't searched for again with spin–orbit coupling, so its gap with that may be too wide."]}, "run_times": {"this_property": ["r²SCAN single point (28 atoms, 12 k-points): 28 s on 4 vCPUs (Intel Xeon).", "r²SCAN single point (28 atoms, 48 k-points): 23 s on 16 vCPUs (Intel Xeon).", "r²SCAN single point with band energies, 2 runs (28 atoms, 45 k-points): 27 s (bands at 4 k-points) and 59 s (bands at 49 k-points) on 16 vCPUs (Intel Xeon).", "r²SCAN+SOC single point with band energies (28 atoms, 24 k-points, with a search for the band edges over many further k-points): 74 s on 16 vCPUs (Intel Xeon).", "Together these used 51 vCPU-minutes."]}}